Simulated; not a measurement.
{"film": "amorphous In–Ga–Zn oxide (In:Ga:Zn = 2:1:2)", "defect": "one added H", "method": "Plane-wave PAW DFT in VASP 6.6.1, with the potentials In_d, Ga_d_GW, Zn, O and H, at 450 eV, in a periodic amorphous cell of about 72 metal atoms, made self-consistent at the one k-point (¼, ¼, ¼). Each run begins with a rough one in PBEsol, which in a charged cell gives a BRMIX warning, as it starts from neutral atoms. Every run is a single point at a structure that r²SCAN relaxed in our DFT code, in a cell that a learned potential had quenched. A defect's structure is a minimum from a search about one site. It needn't be the lowest there, nor its charge the stable one. The cell has one defect for about 100 O, and a uniform background cancels any charge. Its O are matched to the perfect film's by the least movement, which also names any vacant site, and a distance from the defect is from the nearest of that site and its H. r²SCAN and LAK are meta-GGAs, and HSE06 is a screened hybrid. A quadrupole coupling, as NMR sees it, is C_Q = eQV_zz/h, where V_zz is the largest principal value in size of the electric field gradient at the nucleus, with the atoms at rest and no spin. η is that tensor's asymmetry, from 0 to 1, and near 1 the sign of C_Q means little. Q is 2.85783 for ²H, −25.58 for ¹⁷O, 772 for ¹¹⁵In, 107 for ⁷¹Ga and 122 for ⁶⁷Zn, in mb (Pyykkö, Mol. Phys. 116, 1328, 2018), the last good to 8%. The cores are frozen, so their polarisation is left out. The atoms described are any H, any hydroxyl's O, the nearest metal to any H on metal and, where electrons are trapped, the nearby metal or pair of metals whose spheres gain most s electrons in r²SCAN. Beside an H, those must also match the metals that hold the electrons in our DFT code. If that leaves no O or no metal, the most changed one is added, which is that within 4 Å whose 1s level the defect moves most, up or down. In, Ga and Zn count as bonded to O within 2.65, 2.35 and 2.5 Å, and to H within 2.45, 2.2 and 2.25, and H to O within 1.3.", "film's_making": "The film is modelled by 7 cubic, periodic and stoichiometric cells of 161 atoms, with no surface and no hydrogen of their own. A learned potential cooled each from a melt, at 10 K/ps from 1,900 to 700 K, at no pressure. 1 more of this film's cells was dropped for beginning to crystallise. r²SCAN relaxed the cells to zero pressure, though a cube keeps a shear stress of about 1 GPa, and aged them: it put a vacancy (neutral, and +2) or a proton at each O, or a hydride beside each metal atom, relaxed, undid that and relaxed again, and kept any form that was over 0.04 eV lower with no O–O or metal–metal bond. A wider search can still find lower ones. A sputtered or ALD film isn't made so, and its structure may differ.", "known_errors": "Against PySCF's r²SCAN with all electrons in 11 small molecules, the gradients at In, Ga and Zn were on average 10 to 12% too small with the usual potentials, and 2 to 4% with semicore ones, which free the next s and p shells. With either they were about 4% too small at O, and 3% too large at H. In four cells of amorphous InGaZnO₄, semicore potentials raised In's by 10%, Ga's by 9% and Zn's by 4%. No value here is corrected for that. In five defects' cells with the usual potentials, a cutoff of 600 eV or four k-points moved an element's in r²SCAN by under 1% on average. No larger cell was tried, and no second code has repeated a film.", "lab_check": "Against seven measured couplings of Zn, Ga and O in crystalline oxides and hydroxides, r²SCAN's median miss was 20%, which misses our bar of 15%, LAK's 20% and HSE06's 18%. r²SCAN's were 20 to 26% too small at three Ga, 43% at the one Zn, and up to 17% too large at three O. With semicore potentials, which we tried afterwards, its median miss was 18%. We found none at In or H, or in a film.", "series": "Quadrupole couplings: added H atoms in amorphous In–Ga–Zn oxide (In:Ga:Zn = 2:1:2)", "cell": {"name": "cell 6, site 78", "atoms_with_no_defect": "In28 Ga14 Zn28 O91", "side_Å": 12.82, "film's_density_g/cm³": 6.03}, "charge": "+1", "hydrogen_is": "a hydroxyl", "atoms_within_4_Å_of_the_defect_or_described_below,_by_their_numbers_in_this_cell,_xyz_in_Å": "H 161: 0.00 0.00 0.00; O 152: 0.72 0.57 -0.31; Zn 68: 0.07 0.70 -2.27; O 71: -1.35 -1.97 -0.59; O 84: 0.37 -1.42 2.11; O 141: -1.82 0.58 -1.78; In 20: -1.63 -1.53 1.45; In 5: 2.40 -0.89 -0.75; In 10: 0.42 2.59 0.88; Zn 69: 1.64 0.13 2.36; O 93: -2.59 0.30 1.28; O 129: 0.37 1.53 2.62; Zn 59: -2.65 1.59 -0.21; O 122: 1.47 -2.84 -0.71; O 78: 1.82 -0.32 -2.76; O 70: 3.05 -0.48 1.26; O 135: -1.61 3.05 0.48; Zn 56: -2.77 -1.37 -1.72; Ga 28: -0.26 -3.46 -0.78; O 105: 1.16 3.59 -0.74", "nuclei": [{"nucleus": "²H of atom 161", "is": "a hydroxyl's H", "neighbours_(and_how_many_O_each_metal_has)": "nearest O at 0.970 and 2.46 Å; its O has Zn at 2.07 Å (4 O), In at 2.27 Å (6 O), In at 2.37 Å (6 O)", "C_Q_MHz": {"r²SCAN": 0.293, "LAK": 0.294, "HSE06": 0.295}, "η": {"r²SCAN": 0.02, "LAK": 0.02, "HSE06": 0.02}}, {"nucleus": "¹⁷O of atom 152", "is": "a hydroxyl's O", "neighbours_(and_how_many_O_each_metal_has)": "Zn at 2.07 Å (4 O), In at 2.27 Å (6 O), In at 2.37 Å (6 O); H at 0.970 Å", "from_the_defect_Å": 0.97, "in_the_perfect_film": "Zn at 1.99 Å (4 O), In at 2.18 Å (4 O), In at 2.24 Å (5 O), In at 2.31 Å (6 O)", "moved_from_there_Å": 0.21, "in_the_perfect_film_in_r²SCAN": {"C_Q_MHz": 1.76, "η": 0.71}, "C_Q_MHz": {"r²SCAN": -5.93, "LAK": -6.3, "HSE06": -5.89}, "η": {"r²SCAN": 0.4, "LAK": 0.37, "HSE06": 0.42}}, {"nucleus": "⁶⁷Zn of atom 59", "is": "the most changed metal within 4 Å", "neighbours": "O at 1.92, 1.96, 1.98 and 2.04 Å; nearest metal Ga at 3.25 Å", "from_the_defect_Å": 3.1, "in_the_perfect_film": "O at 1.92, 1.94, 2.01 and 2.08 Å; nearest metal In at 3.18 Å", "moved_from_there_Å": 0.21, "in_the_perfect_film_in_r²SCAN": {"C_Q_MHz": -18.6, "η": 0.09}, "C_Q_MHz": {"r²SCAN": -13.5, "LAK": -13.6, "HSE06": -14.1}, "η": {"r²SCAN": 0.19, "LAK": 0.18, "HSE06": 0.17}}], "other_atoms_within_4_Å": {"columns": "the atom (and its neighbours), its distance from the defect in Å, C_Q in MHz in the perfect film in r²SCAN, the same here in r²SCAN, LAK and HSE06, and η here in r²SCAN", "rows": ["Zn 68 (4 O) 2.38 26.1 24.7 25.2 25.3 0.32", "O 71 (InGaZn) 2.46 5.14 4.48 4.15 4.70 0.49", "O 84 (In2Zn2) 2.57 -2.80 -2.56 -2.41 -2.70 0.43", "O 141 (GaZn3) 2.61 -2.02 -1.96 -1.89 2.04 0.98", "In 20 (5 O, was 4 O) 2.66 235 86 85 93 0.60", "In 5 (6 O, was 5 O) 2.67 196 197 195 209 0.83", "In 10 (6 O) 2.77 -310 -323 -322 -339 0.65", "Zn 69 (4 O) 2.87 -25.7 -26.2 -26.5 -27.4 0.18", "O 93 (In2Zn) 2.90 -4.37 4.09 3.66 4.41 0.61", "O 129 (In2Zn) 3.06 2.85 3.57 3.24 3.83 0.34", "O 122 (In2Ga) 3.27 4.56 4.87 4.45 5.16 0.40", "O 78 (InZn3) 3.32 3.26 3.36 3.09 3.49 0.20", "O 70 (In2Zn2) 3.34 2.31 2.26 2.16 2.38 0.55", "O 135 (In2Zn) 3.48 4.50 4.54 4.23 4.79 0.35", "Zn 56 (5 O) 3.54 28.5 35.3 36.0 35.3 0.58", "Ga 28 (4 O) 3.56 -12.0 12.6 12.6 13.0 0.88", "O 105 (InGa2) 3.85 4.08 4.23 -3.98 4.44 0.94"]}, "run_times": ["r²SCAN ground state, with core levels and field gradients, in VASP, 2 runs (161 to 162 atoms): 481 to 680 s each on 16 vCPUs (AMD EPYC, Intel Xeon).", "LAK ground state, with core levels and field gradients, in VASP (162 atoms): 977 s on 16 vCPUs (Intel Xeon).", "HSE06 ground state, with core levels and field gradients, in VASP (162 atoms): 2,618 s on 16 vCPUs (AMD EPYC)."]}